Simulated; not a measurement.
{"material": "amorphous SiO₂/largely crystalline HfO₂ with an oxide layer of 75% Pb and 25% Cs", "family": "dipole layers between amorphous silica and largely crystalline hafnia", "design": {"dopant": "Cs", "codopant": "Pb", "share": 75}, "added_cations_1e14_per_cm2": {"Cs": 1.81, "Pb": 5.44}, "method": "Learned potentials made this structure. NEP89 quenched the two films, and PET-MAD relaxed them, and then, with every mass set to 25 u, melted the middle of the stack at 5000 K, held it at 3200 K for 4.5 ps, cooled it to 1400 K in 9 ps and then to 100 K, and relaxed it. r²SCAN at 500 eV (PAW, Γ point, dipole correction) then relaxed it for up to 12 steps, towards 0.12 eV/Å. Atoms tagged 0 stayed where the potentials put them, and those tagged 2 moved as one body. The undoped stacks' and crystalline oxides' values were calculated beforehand in the DFT code, with the same PAW files. A threshold shift is the vacuum step of a blank, which is the same stack with a layer of HfO₂, less this stack's.", "check_against_measurements": "This method missed its check: for six elements, differences between mean shifts were 0.32 V off, where 0.25 was allowed and predicting no change gives 0.44. That supports a large change's direction, and not its size. The other quantities are unchecked. No measured shift was compared for Cs. No measured shift was compared for Pb.", "limits": "There is no silicon channel, gate metal or fixed charge, and the layer was put at the interface by hand. The potentials have no explicit long-range electrostatics. PET-MAD's energies favour large dipoles more than r²SCAN's do, so it probably exaggerates differences between layers. The slab's free faces can set its gap. The melt's height is fixed by an assumed volume for each oxide, which the added thickness mostly repeats.", "note": "This is one small glass. Its step scatters from glass to glass by 0.6 to 1.2 V, depending on the layer, so only the mean of many is a prediction. A state's shares are as the DFT code divides it among the atoms, and another division would give other shares.", "zero_of_the_shifts": "The blank only adds HfO₂ to HfO₂, which should shift nothing, yet its vacuum step lies 0.26 ± 0.05 V from that of the stack with no layer, for an unknown cause. So the zero of these shifts is unsure by about that much, and those from the blank were mostly more negative than the measured ones.", "threshold_shift_of_all_cells_V": {"mean": -1.32, "standard_error": 0.08, "cells": 127, "mean_from_the_stack_with_no_layer": -1.052}, "r2SCAN": {"vacuum_step_hafnia_less_silica_eV": -1.065, "slab_gap_eV": 3.649, "highest_filled_state_shares": {"O": 0.88, "Si": 0.0, "Hf": 0.05, "Cs": 0.0, "Pb": 0.07}, "lowest_empty_state_shares": {"O": 0.39, "Si": 0.0, "Hf": 0.11, "Cs": 0.02, "Pb": 0.47}, "threshold_shift_V": -0.58, "largest_force_left_eV_per_angstrom": 0.093, "dopants": {"Cs": {"effective_coordination_number": 5.49, "oxygen_bond_angstrom": 3.18, "share_of_its_oxygens_on_Si": 0.18, "share_of_its_oxygens_on_Hf": 0.82}, "Pb": {"effective_coordination_number": 3.56, "oxygen_bond_angstrom": 2.343, "share_of_its_oxygens_on_Si": 0.22, "share_of_its_oxygens_on_Hf": 0.78}}, "Si_O_Si_bridges": 47, "oxygens_on_one_Si": 3, "O_O_bonds": 0}, "structure_from_the_learned_potentials": {"cell_angstrom": [10.5, 10.5, 30.0], "elements": "O Si Si O O Si Si O O Si O O Si O O O O O Si O O O O O O O O O Si O O Si O O O Si Si O O O Si O O O Si O O Si O O Si Si Si O Si O O O O Si O O Si Si Si O Si Si O O O O O O Hf O Hf Hf O O O O Hf Hf O Hf O O O O O O Hf Hf O O Hf Hf O O Hf O O Hf Hf O O O O Hf Hf O O Hf O O Hf O O O O O Hf O O Hf O Hf O Hf O O O O Hf O O O Hf O O O O Hf O O Cs Cs O O Pb Pb Pb O Pb Pb O Pb O", "tags": "011101000001011010001111010101010000000011110111101000111001010111011001112211222121221112221211221122122221111211211122121212111222221211221121111111111111111", "positions_angstrom": [[0.079, 10.281, 7.734], [6.724, 3.236, 11.984], [7.196, 5.811, 10.683], [1.149, 3.602, 9.858], [1.404, 2.57, 7.53], [7.183, 3.579, 9.101], [5.028, 10.358, 7.098], [2.867, 2.865, 5.42], [10.083, 4.404, 7.754], [9.795, 4.608, 6.142], [2.537, 8.238, 8.502], [7.696, 4.65, 11.667], [1.362, 2.436, 5.908], [9.179, 9.124, 11.92], [3.636, 0.88, 13.534], [9.0, 10.304, 5.575], [8.083, 7.144, 10.741], [5.268, 10.115, 8.677], [1.043, 3.939, 8.33], [8.203, 4.44, 5.791], [8.66, 9.173, 9.271], [5.766, 6.264, 11.359], [10.408, 2.618, 11.836], [0.722, 8.866, 10.299], [4.459, 1.349, 6.794], [1.127, 9.808, 12.858], [0.972, 0.906, 5.518], [4.445, 8.246, 10.347], [0.024, 10.211, 6.096], [1.402, 4.714, 12.192], [4.045, 9.175, 6.565], [3.933, 1.497, 12.075], [6.815, 3.069, 7.574], [0.403, 8.743, 5.575], [2.076, 5.134, 7.935], [9.358, 0.05, 8.786], [3.682, 5.298, 8.157], [0.218, 3.483, 5.382], [10.279, 6.094, 5.692], [7.656, 1.917, 5.455], [4.336, 6.698, 10.786], [0.641, 7.289, 12.436], [6.685, 3.778, 13.635], [4.314, 0.309, 11.018], [0.621, 7.326, 6.315], [3.979, 5.546, 9.714], [6.189, 3.133, 10.309], [5.189, 9.691, 10.229], [6.658, 9.469, 10.925], [2.228, 7.192, 6.104], [0.3, 8.845, 11.906], [4.264, 2.882, 6.266], [7.805, 0.562, 6.32], [8.265, 0.832, 7.865], [9.132, 2.181, 10.892], [7.13, 5.234, 9.157], [8.668, 3.092, 9.62], [6.435, 10.212, 6.316], [4.238, 3.925, 7.523], [1.596, 6.232, 11.67], [4.31, 6.599, 7.403], [1.279, 6.408, 10.091], [3.308, 7.849, 7.113], [1.316, 3.286, 11.404], [1.138, 7.762, 9.179], [9.702, 0.853, 10.137], [7.058, 3.302, 6.003], [8.118, 8.756, 10.733], [3.175, 6.601, 11.926], [5.545, 3.432, 5.386], [0.199, 7.421, 7.9], [7.894, 2.034, 11.928], [1.592, 3.282, 20.447], [0.04, 6.109, 17.014], [4.18, 3.761, 23.093], [0.298, 3.764, 24.567], [6.888, 6.068, 17.705], [1.958, 5.226, 20.786], [5.595, 5.516, 22.61], [3.066, 5.511, 22.805], [2.74, 0.26, 24.615], [0.342, 5.401, 19.422], [6.843, 2.01, 24.193], [0.036, 4.064, 17.548], [8.317, 5.511, 22.805], [6.844, 9.009, 24.193], [2.573, 6.879, 16.91], [8.272, 7.091, 18.796], [9.893, 3.69, 15.78], [7.989, 7.259, 24.617], [5.549, 3.764, 24.565], [5.592, 2.014, 22.608], [3.615, 5.129, 17.124], [1.595, 9.008, 24.194], [5.194, 6.913, 16.577], [1.596, 0.493, 20.285], [1.594, 5.51, 24.195], [4.181, 7.261, 23.094], [5.125, 9.733, 18.215], [9.297, 7.255, 21.079], [1.594, 2.01, 24.193], [0.298, 0.264, 24.566], [9.494, 0.245, 20.936], [9.431, 3.761, 23.093], [9.43, 7.262, 23.093], [0.298, 7.265, 24.569], [0.344, 2.014, 22.609], [4.451, 4.366, 15.43], [7.298, 9.623, 19.807], [1.156, 7.128, 18.414], [8.847, 5.562, 20.103], [3.067, 9.01, 22.805], [2.724, 8.665, 18.816], [5.469, 9.012, 20.033], [7.99, 0.259, 24.616], [7.579, 6.036, 15.832], [5.052, 5.638, 20.24], [3.965, 4.068, 21.0], [2.739, 7.258, 24.618], [3.066, 2.012, 22.804], [6.932, 4.96, 20.333], [8.316, 9.011, 22.805], [2.288, 9.149, 20.694], [2.74, 3.76, 24.618], [3.329, 9.518, 15.735], [9.43, 0.262, 23.092], [8.41, 4.536, 18.256], [0.116, 1.902, 20.414], [1.492, 7.291, 20.632], [4.179, 0.261, 23.092], [5.548, 0.265, 24.566], [0.345, 5.515, 22.61], [8.316, 2.012, 22.803], [5.548, 7.264, 24.568], [9.095, 8.927, 20.063], [0.344, 9.014, 22.609], [10.461, 8.749, 18.66], [2.067, 3.891, 17.283], [6.845, 5.51, 24.194], [5.595, 9.014, 22.61], [4.236, 7.413, 21.042], [10.007, 2.298, 18.571], [7.99, 3.76, 24.617], [3.964, 8.452, 17.174], [3.064, 5.699, 19.195], [4.071, 10.323, 20.89], [0.961, 1.519, 14.743], [7.68, 9.826, 16.778], [5.712, 7.228, 19.074], [2.618, 2.369, 11.634], [9.64, 5.694, 14.932], [5.411, 2.429, 14.826], [5.84, 5.891, 14.332], [5.334, 4.72, 18.257], [3.419, 1.984, 19.82], [7.527, 2.838, 19.458], [9.287, 3.605, 20.909], [3.235, 9.178, 13.583], [5.208, 2.452, 12.39]]}, "structure_after_r2SCAN": {"cell_angstrom": [10.5, 10.5, 30.0], "elements": "O Si Si O O Si Si O O Si O O Si O O O O O Si O O O O O O O O O Si O O Si O O O Si Si O O O Si O O O Si O O Si O O Si Si Si O Si O O O O Si O O Si Si Si O Si Si O O O O O O Hf O Hf Hf O O O O Hf Hf O Hf O O O O O O Hf Hf O O Hf Hf O O Hf O O Hf Hf O O O O Hf Hf O O Hf O O Hf O O O O O Hf O O Hf O Hf O Hf O O O O Hf O O O Hf O O O O Hf O O Cs Cs O O Pb Pb Pb O Pb Pb O Pb O", "tags": "011101000001011010001111010101010000000011110111101000111001010111011001112211222121221112221211221122122221111211211122121212111222221211221121111111111111111", "positions_angstrom": [[0.079, 10.281, 7.734], [6.658, 3.126, 11.982], [7.132, 5.775, 10.74], [1.147, 3.56, 9.854], [1.404, 2.57, 7.53], [7.149, 3.553, 9.115], [5.028, 10.358, 7.098], [2.867, 2.865, 5.42], [10.083, 4.404, 7.754], [9.795, 4.608, 6.142], [2.537, 8.238, 8.502], [7.59, 4.584, 11.715], [1.362, 2.436, 5.908], [9.158, 9.079, 11.909], [3.63, 0.792, 13.564], [9.0, 10.304, 5.575], [8.036, 7.103, 10.736], [5.268, 10.115, 8.677], [1.043, 3.939, 8.33], [8.203, 4.44, 5.791], [8.654, 9.167, 9.266], [5.717, 6.251, 11.429], [10.342, 2.639, 11.842], [0.694, 8.819, 10.282], [4.459, 1.349, 6.794], [1.161, 9.696, 12.796], [0.972, 0.906, 5.518], [4.447, 8.211, 10.307], [0.024, 10.211, 6.096], [1.432, 4.661, 12.176], [4.045, 9.175, 6.565], [3.869, 1.423, 12.092], [6.815, 3.069, 7.574], [0.403, 8.743, 5.575], [2.076, 5.134, 7.935], [9.358, 0.05, 8.786], [3.682, 5.298, 8.157], [0.218, 3.483, 5.382], [10.279, 6.094, 5.692], [7.656, 1.917, 5.455], [4.313, 6.684, 10.791], [0.553, 7.199, 12.398], [6.646, 3.579, 13.67], [4.277, 0.243, 11.034], [0.621, 7.326, 6.315], [3.98, 5.529, 9.715], [6.156, 3.048, 10.294], [5.175, 9.663, 10.221], [6.644, 9.44, 10.916], [2.228, 7.192, 6.104], [0.271, 8.761, 11.88], [4.264, 2.882, 6.266], [7.805, 0.562, 6.32], [8.265, 0.832, 7.865], [9.098, 2.156, 10.886], [7.059, 5.202, 9.211], [8.643, 3.088, 9.628], [6.435, 10.212, 6.316], [4.238, 3.925, 7.523], [1.553, 6.179, 11.645], [4.31, 6.599, 7.403], [1.266, 6.364, 10.062], [3.308, 7.849, 7.113], [1.282, 3.233, 11.406], [1.144, 7.732, 9.171], [9.715, 0.85, 10.132], [7.058, 3.302, 6.003], [8.097, 8.718, 10.714], [3.118, 6.613, 11.898], [5.545, 3.432, 5.386], [0.199, 7.421, 7.9], [7.847, 1.946, 11.895], [0.904, 2.472, 20.366], [-0.634, 5.323, 16.901], [3.455, 2.938, 22.999], [-0.427, 2.94, 24.474], [6.234, 5.304, 17.663], [1.269, 4.421, 20.682], [4.87, 4.692, 22.516], [2.341, 4.687, 22.711], [2.015, -0.564, 24.522], [-0.347, 4.583, 19.323], [6.118, 1.186, 24.1], [-0.671, 3.334, 17.402], [7.592, 4.688, 22.712], [6.119, 8.186, 24.1], [1.918, 6.133, 16.788], [7.638, 6.296, 18.714], [9.154, 2.863, 15.662], [7.264, 6.436, 24.523], [4.824, 2.94, 24.471], [4.868, 1.19, 22.514], [2.94, 4.391, 17.037], [0.87, 8.185, 24.101], [4.55, 6.262, 16.555], [0.905, -0.297, 20.162], [0.869, 4.686, 24.102], [3.456, 6.438, 23.001], [4.441, 8.916, 18.168], [8.578, 6.432, 20.998], [0.869, 1.187, 24.1], [-0.426, -0.56, 24.473], [8.796, -0.553, 20.842], [8.707, 2.937, 23.0], [8.706, 6.439, 23.0], [-0.427, 6.442, 24.476], [-0.381, 1.191, 22.516], [3.995, 3.737, 15.365], [6.617, 8.79, 19.75], [0.454, 6.329, 18.293], [8.18, 4.743, 20.029], [2.342, 8.186, 22.712], [1.996, 7.897, 18.692], [4.79, 8.194, 19.974], [7.265, -0.564, 24.522], [6.92, 5.465, 15.793], [4.377, 4.818, 20.163], [3.268, 3.261, 20.904], [2.014, 6.434, 24.524], [2.341, 1.189, 22.71], [6.262, 4.14, 20.217], [7.591, 8.188, 22.711], [1.577, 8.344, 20.579], [2.015, 2.936, 24.525], [2.786, 8.932, 15.608], [8.705, -0.562, 22.998], [7.719, 3.757, 18.138], [-0.582, 1.102, 20.314], [0.792, 6.484, 20.522], [3.454, -0.562, 22.999], [4.823, -0.558, 24.472], [-0.38, 4.692, 22.517], [7.592, 1.188, 22.71], [4.823, 6.441, 24.475], [8.417, 8.113, 19.995], [-0.38, 8.191, 22.516], [9.782, 7.966, 18.586], [1.391, 3.159, 17.113], [6.12, 4.686, 24.101], [4.87, 8.19, 22.517], [3.508, 6.585, 20.946], [9.332, 1.551, 18.476], [7.265, 2.936, 24.524], [3.251, 7.765, 17.055], [2.378, 4.898, 19.076], [3.364, 9.511, 20.806], [0.854, 1.021, 14.97], [7.229, 8.78, 16.618], [5.103, 6.41, 19.068], [2.537, 2.256, 11.649], [8.777, 4.766, 14.645], [5.383, 2.079, 14.831], [5.155, 5.479, 14.369], [4.657, 3.949, 18.161], [2.729, 1.156, 19.727], [6.858, 2.012, 19.309], [8.585, 2.791, 20.818], [3.221, 9.041, 13.49], [5.123, 2.408, 12.356]]}, "run_times": ["melt and quench of 2 cells with the learned potential PET-MAD, 64 runs (159 atoms): 3,173 to 6,071 s each on 4 vCPUs (AMD EPYC).", "r²SCAN relaxation, 127 runs (159 atoms): 117 to 1,198 s each on 16 vCPUs (AMD EPYC, Intel Xeon).", "HSE06 single point, 4 runs (159 atoms): 474 to 796 s each on 16 vCPUs (AMD EPYC, Intel Xeon)."]}